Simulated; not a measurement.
{"formula": "La2Pd4GaSn3", "space_group": "P-4m2", "property": "relaxed structure and formation energy", "method": {"name": "r²SCAN", "program": "dft", "known_error": "On alloys and other crystals with few anions or none in our tests, it missed measured formation enthalpies by 0.05 eV per atom and volumes by 1.5% on average. Its competing phases and elements may have used any of our builds. Put on one zero, their energies agreed within 0.13 meV per atom in nine of ten, but about one magnetic run in fifty ended in another state."}, "notes": ["A learned potential took the relaxation's first steps, and DFT finished it. No distortion of lower symmetry was looked for, except any that an order of spins or orbitals brings, so the crystal may be unstable against one.", "The values with spin–orbit coupling rest on a further run, with no atom moved. All the others leave it out.", "The hull is built from a list of measured and predicted phases of these elements, in the same method. Most of those were relaxed by a learned potential and then loosely by DFT, which in a few left the potential's cell as it was.", "In our tests the cohesive energies of 22 transition metals missed by 0.4 eV per atom on average, and a compound carries its elements' errors in proportion.", "The states at the Fermi level are averaged over about 0.1 eV.", "A label such as Pd1 counts that element's sites, in the structure's order.", "Our list of phases has no other structure of this formula, so none was compared.", "r²SCAN puts grey tin, the reference for Sn, about 0.1 eV per atom too far below white tin, the metal (against the real difference in Mehl et al., arXiv:2010.07168). So a metal's formation energy can be about 0.1 eV too high for each Sn atom, as our fit to measured intermetallics also finds, with a wide scatter. That changes its energy above the hull only where elemental Sn is a competing phase."], "structure": {"cell": {"a": 4.558, "c": 10.593}, "sites": [["La", "2g", 0, 0.5, 0.2528], ["Pd", "1a", 0, 0, 0], ["Pd", "1b", 0.5, 0.5, 0], ["Pd", "2g", 0, 0.5, 0.6223], ["Ga", "1c", 0.5, 0.5, 0.5], ["Sn", "1d", 0, 0, 0.5], ["Sn", "2g", 0, 0.5, 0.8696]], "relaxed_in": "r²SCAN", "before_relaxation": {"source": "a calculated one from the Alexandria database", "space_group": "P-4m2", "cell": {"a": 4.578, "c": 10.681}, "sites": [["La", "2g", 0, 0.5, 0.2532], ["Pd", "1a", 0, 0, 0], ["Pd", "1b", 0.5, 0.5, 0], ["Pd", "2g", 0, 0.5, 0.6246], ["Ga", "1c", 0.5, 0.5, 0.5], ["Sn", "1d", 0, 0, 0.5], ["Sn", "2g", 0, 0.5, 0.8704]]}}, "values": {"formation_energy_eV_per_atom": -0.862, "energy_above_hull_meV_per_atom": 3, "cohesive_energy_eV_per_atom": 4.55, "band_gap_eV": 0.0, "states_at_fermi_level_per_eV_per_atom": 0.57, "unenhanced_sommerfeld_coefficient_mJ_per_K2_per_mol_of_atoms": 1.34, "density_g_per_cm3": 8.52, "volume_Å3_per_atom": 22.01, "magnetic_order": "none", "formation_energy_with_spin_orbit_eV_per_atom": -0.86, "band_gap_with_spin_orbit_eV": 0.0, "states_at_fermi_level_with_spin_orbit_per_eV_per_atom": 0.57, "dimensions_of_bonding": 3, "is_polar": false, "nearest_neighbours_Å": {"Pd–Ga": 2.62, "Pd–Sn": 2.62, "La–Ga": 3.47}, "neighbours": {"La": "2 Ga at 3.47 Å, 6 Sn at 3.47 Å and 8 Pd (4 at 3.48 and 4 at 3.52 Å) [1 more Sn at 4.06 Å]", "Pd1 and Pd2": "4 Sn at 2.66 Å, 4 Pd at 3.22 Å and 4 La at 3.52 Å", "Pd3": "3 Sn at 2.62 Å, 2 Ga at 2.62 Å and 4 La at 3.48 Å", "Ga": "4 Pd at 2.62 Å, 4 Sn at 3.22 Å and 4 La at 3.47 Å", "Sn1": "4 Pd at 2.62 Å, 4 Ga at 3.22 Å and 4 La at 3.47 Å", "Sn2": "5 Pd (1 at 2.62 and 4 at 2.66 Å) and 4 La at 3.47 Å [1 more La at 4.06 Å]"}, "lowest_mixture_of_other_formulas": [{"formula": "LaPd2Sn2", "space_group": "P4/nmm", "share_of_atoms": 0.667, "formation_energy_eV_per_atom": -0.861, "structure_is_by_analogy": true}, {"formula": "LaPd6Ga4", "space_group": "P-6m2", "share_of_atoms": 0.122, "formation_energy_eV_per_atom": -0.795, "structure_is_from": "Alexandria"}, {"formula": "La2Pd3Ga5", "space_group": "Ibam", "share_of_atoms": 0.111, "formation_energy_eV_per_atom": -0.854, "structure_is_from": "Alexandria"}, {"formula": "LaPdSn", "space_group": "P-62m", "share_of_atoms": 0.1, "formation_energy_eV_per_atom": -0.985, "structure_is_from": "the Materials Project"}], "energy_above_that_mixture_meV_per_atom": 3}, "notes_on_the_results": {"notes": ["The formation energy is relative to double hcp La, fcc Pd (ferromagnetic in r²SCAN, unlike the real metal; the moments lower that metal by about 10 meV per Pd atom), α-Ga and grey Sn.", "No lower state came from starting with parallel or opposed spins."]}, "run_times": {"relaxation_and_ground_state": ["The learned potential PET-MAD, first guess at the structure, which DFT may not use (10 atoms): 16 s on 4 vCPUs (AMD EPYC).", "r²SCAN single point, 9 runs: from 12 s (10 atoms, 144 k-points, light settings) to 59 s (20 atoms, 72 k-points, spin-polarised, light settings) on 4 vCPUs (AMD EPYC), summing to 4.7 min.", "r²SCAN single point, 2 runs (20 atoms, 72 k-points, spin-polarised, light settings): 19 to 25 s each on 16 vCPUs (AMD EPYC).", "r²SCAN relaxation (10 atoms, 192 k-points, 5 steps): 14 s on 16 vCPUs (AMD EPYC).", "r²SCAN single point with band energies (10 atoms, 196 k-points, bands at 121 k-points): 14 s on 16 vCPUs (AMD EPYC).", "r²SCAN single point with density of states (10 atoms, 147 k-points, 1,176-point k-mesh for the density of states): 17 s on 16 vCPUs (AMD EPYC).", "r²SCAN+SOC single point with density of states (10 atoms, 147 k-points, 1,176-point k-mesh for the density of states): 48 s on 16 vCPUs (AMD EPYC).", "Together these used 56 vCPU-minutes."]}}